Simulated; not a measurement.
{"formula": "AuSbO4", "space_group": "Cmmm", "property": "refractive index and optical absorption", "method": {"name": "r²SCAN+rVV10 by independent particles, moved to HSE06's gap, without excitons, local fields, phonons or spin–orbit coupling", "program": "dft", "known_error": "In our tests on 54 crystals with direct gaps over 1.2 eV, it missed the refractive index measured below the gap by 3% on average, while Abbe numbers were about a quarter too high, and absorption near the edge was often only half the measured."}, "notes": ["Local fields would lower the index and the absorption most for light polarised perpendicular to its layers. In our tests on four layered semiconductors, that index less the one within the layers was 0.2 to 0.6 too high, so a large birefringence may be half the real one, and a small one many times too small or of the wrong sign. If p, d or f levels of Au and Sb form a band edge, spin–orbit coupling mixes them, which can brighten a weak or forbidden transition, though not one that parity forbids, and can shrink the spread between polarisations.", "If this gap lies between the filled and the empty d levels of Au, excitations within that shell can absorb light far below it.", "The onsets share the error of HSE06's gap. In our one test on a compound with trivalent Cu, Ag or Au, the mixed-valent AgO, HSE06's gap was a few tenths of an eV narrower than the measured one, though it often overstates other metals' gaps between d levels.", "Coordinates of k are in the reciprocal axes of the conventional cell.", "The remaining notes are on the crystal's structure and ground state.", "In our tests on compounds of Rh, Ir, Pd, Pt or Au with oxygen or a halogen, the gap in r²SCAN+rVV10 was typically 30 to 50% narrower than HSE06's, which may itself be too wide."], "values": {"refractive_index_at_long_wavelengths": 2.13, "electronic_permittivity": 4.52, "refractive_index_at_589_nm": 2.21, "refractive_index_at_589_nm_by_polarisation": {"along a": 2.27, "along b": 1.93, "along c": 2.42}, "birefringence_at_long_wavelengths": 0.445, "birefringence_at_589_nm": 0.491, "abbe_number": null, "onset_of_direct_absorption_at_1_per_μm_eV": 3.01, "onset_above_band_gap_eV": 0.39, "onset_of_direct_absorption_at_10_per_μm_eV": 3.85, "direct_absorption_at_589_nm_per_μm": 0, "efficiency_of_an_ideal_solar_cell_0.5_μm_thick_by_direct_absorption_percent": 4.1}, "structure": {"cell": {"a": 6.634, "b": 8.205, "c": 3.031}, "sites": [["Au", "2a", 0, 0, 0], ["Sb", "2c", 0.5, 0, 0.5], ["O", "4h", 0.1934, 0, 0.5], ["O", "4i", 0, 0.3442, 0]], "relaxed_in": "r²SCAN+rVV10", "starting_structure": "a calculated one from the Alexandria database"}, "ground_state": {"method": "r²SCAN+rVV10", "program": "dft", "energy_above_hull_meV_per_atom": 65, "magnetic_order": "none"}, "notes_on_the_results": {"notes": ["Every transition is moved up by 1.26 eV, which makes the least direct gap 2.67 eV, as in HSE06. The band gap in HSE06 is 2.62 eV, and without phonons nothing is absorbed between the two.", "The transition across r²SCAN+rVV10's least direct gap, at a point near k = (0, 0.5, 0.5), is forbidden or nearly so: its Kane energy 2|p|²/m is under 0.01 eV. The first transition at that point whose mean Kane energy is 1 eV or more lies 1.28 eV higher.", "Direct absorption that is under 1 per μm, but can still matter in a thick piece, begins at the least direct gap of 2.67 eV.", "Some polarisation reaches 1 per μm at 2.97 eV, and at 3.45 eV all of them do, a spread of 0.48 eV. By axis, it is first reached at 3.04 eV along a, 2.97 eV along b and 3.45 eV along c.", "Up to 10 eV, the mean ε₂, smoothed, has peaks of 4.6 at 4.4 eV, 4.4 at 5.6 eV and 4.5 at 6.8 eV.", "The mean index rises by 0.0771 from 656 to 486 nm, for an Abbe number of 15.7, which doesn't count, since the crystal absorbs at or near those wavelengths.", "Sunlight (AM1.5G) offers 4.8 mA/cm² above the band gap of 2.62 eV, of which a film 500 nm thick on a mirror, with no reflection at its front, absorbs 1.9. With only the radiative loss of a perfect absorber with that gap, a film's efficiency would be 4.1%.", "In hindsight, the test on AgO probably shows no error of HSE06's."]}, "run_times": {"this_property": ["HSE06 single point with band energies (6 atoms, 225 k-points, bands at 6 k-points): 11 s on 16 vCPUs (AMD EPYC).", "r²SCAN+rVV10 single point with independent-particle optics, 2 runs (6 atoms, 240 k-points): 10 s (1 k-point for the optics, 9 empty bands) and 1.8 min (19 empty bands) on 4 vCPUs (AMD EPYC).", "Together these used 11 vCPU-minutes."]}}